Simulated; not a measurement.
{"formula": "Sr2Ca3Pd2", "space_group": "C2/m", "property": "relaxed structure and formation energy", "method": {"name": "r²SCAN", "program": "dft", "known_error": "On alloys and other crystals with few anions or none in our tests, it missed measured formation enthalpies by 0.05 eV per atom and volumes by 1.5% on average. Its competing phases and elements may have used any of our builds. Put on one zero, their energies agreed within 0.13 meV per atom in nine of ten, but about one magnetic run in fifty ended in another state."}, "notes": ["A learned potential took the relaxation's first steps, and DFT finished it. No distortion of lower symmetry was looked for, except any that an order of spins or orbitals brings, so the crystal may be unstable against one.", "The hull is built from a list of measured and predicted phases of these elements, in the same method. Most of those were relaxed by a learned potential and then loosely by DFT, which in a few left the potential's cell as it was.", "In our tests the cohesive energies of 22 transition metals missed by 0.4 eV per atom on average, and a compound carries its elements' errors in proportion.", "The states at the Fermi level are averaged over about 0.1 eV.", "A label such as Ca1 counts that element's sites, in the structure's order.", "The formation energy is relative to fcc Sr (ferromagnetic in r²SCAN, unlike the real metal; the moments lower that metal by about 8 meV per Sr atom), fcc Ca and fcc Pd (ferromagnetic in r²SCAN, unlike the real metal; the moments lower that metal by about 10 meV per Pd atom).", "Our list of phases has no other structure of this formula, so none was compared."], "structure": {"cell": {"a": 12.914, "b": 4.202, "c": 9.302, "beta": 114.77}, "sites": [["Sr", "4i", 0.3358, 0, 0.1999], ["Ca", "2a", 0, 0, 0], ["Ca", "4i", 0.1283, 0, 0.4273], ["Pd", "4i", 0.3352, 0, 0.7718]], "relaxed_in": "r²SCAN", "before_relaxation": {"source": "a calculated one from the Alexandria database", "space_group": "C2/m", "cell": {"a": 12.842, "b": 4.222, "c": 9.244, "beta": 114.39}, "sites": [["Sr", "4i", 0.3382, 0, 0.1974], ["Ca", "2a", 0, 0, 0], ["Ca", "4i", 0.1281, 0, 0.4297], ["Pd", "4i", 0.3354, 0, 0.7741]]}}, "values": {"formation_energy_eV_per_atom": -0.431, "energy_above_hull_meV_per_atom": 23, "cohesive_energy_eV_per_atom": 3.01, "band_gap_eV": 0.0, "states_at_fermi_level_per_eV_per_atom": 0.43, "unenhanced_sommerfeld_coefficient_mJ_per_K2_per_mol_of_atoms": 1.01, "density_g_per_cm3": 3.68, "volume_Å3_per_atom": 32.74, "magnetic_order": "none", "dimensions_of_bonding": 3, "is_polar": false, "nearest_neighbours_Å": {"Ca–Pd": 2.97, "Sr–Pd": 3.14}, "neighbours": {"Sr": "3 Pd (2 at 3.14 and 1 at 3.98 Å, the nearest two 84° apart), 8 Ca at 3.91 to 4.06 Å and 2 Sr at 4.03 Å", "Ca1": "4 Pd at 3.11 Å, 2 Ca at 3.61 Å and 6 Sr (2 at 3.94 and 4 at 3.96 Å)", "Ca2": "3 Pd (2 at 2.97 and 1 at 3.20 Å), 3 Ca (2 at 3.54 and 1 at 3.61 Å) and 5 Sr (2 at 3.91, 1 at 4.05 and 2 at 4.06 Å)", "Pd": "5 Ca (2 at 2.97, 2 at 3.11 and 1 at 3.20 Å) and 3 Sr (2 at 3.14 and 1 at 3.98 Å)"}, "lowest_mixture_of_other_formulas": [{"formula": "Ca7Pd3", "space_group": "Pnma", "share_of_atoms": 0.612, "formation_energy_eV_per_atom": -0.503, "structure_is_by_analogy": true}, {"formula": "Sr7Pd3", "space_group": "Pnma", "share_of_atoms": 0.245, "formation_energy_eV_per_atom": -0.425, "structure_is_by_analogy": true}, {"formula": "Sr4Pd", "space_group": "I4/mmm", "share_of_atoms": 0.143, "formation_energy_eV_per_atom": -0.294, "structure_is_from": "OQMD"}], "energy_above_that_mixture_meV_per_atom": 23}, "notes_on_the_results": {"notes": ["The relaxed crystal is itself among the listed phases, one from Alexandria.", "No moments survive from a start with parallel spins."]}, "run_times": {"relaxation_and_ground_state": ["The learned potential PET-MAD, first guess at the structure, which DFT may not use (7 atoms): 14 s on 4 vCPUs (Intel Xeon).", "r²SCAN single point, 3 runs (7 atoms): from 7 s (144 k-points, light settings) to 38 s (48 k-points, spin-polarised) on 4 vCPUs (Intel Xeon), summing to 66 s.", "r²SCAN single point (7 atoms, 432 k-points): 10 s on 16 vCPUs (AMD EPYC).", "r²SCAN relaxation (7 atoms, 189 k-points, 5 steps): 11 s on 16 vCPUs (AMD EPYC).", "r²SCAN single point with band energies (7 atoms, 240 k-points, bands at 282 k-points): 12 s on 16 vCPUs (AMD EPYC).", "Together these used 14 vCPU-minutes."]}}